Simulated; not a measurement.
{"formula": "Mg30CoCrO32", "space_group": "P4/mmm", "property": "Bader charges", "method": {"name": "r²SCAN+U (U = 2.3 eV on Co and 1 eV on Cr), with Bader's analysis of the density", "program": "our DFT code", "known_error": "In our tests on over 100 crystals, our DFT code's and VASP's mean charges of an element differed by 0.01 e in the median, and by about 0.3 e at most, in perchlorates, where our DFT code's match a calculation with all the electrons."}, "notes": ["Sites are numbered by element in the order of the structure's list, and are given only where an element's atoms differ by 0.05 e or more.", "A Bader charge is not an oxidation state: in a salt it's usually smaller, and in an alloy it also counts how the atoms share the space.", "Our own script averages the atoms' charges, and gives any maximum of the density on a bond between two like atoms of a non-metal or metalloid to those atoms.", "The remaining notes are on the crystal's structure and ground state.", "In our tests on oxides, the gap in r²SCAN with a U missed measured ones by 0.5 eV on average, and was about as often too wide as too narrow.", "r²SCAN+U can choose the wrong magnetic order, or give one to a crystal that really has none."], "caution": "The crystal's structure or ground state is in some doubt; see the notes after the results.", "structure": {"cell": {"a": 8.41, "c": 8.424}, "sites": [["Mg", "1a", 0, 0, 0], ["Mg", "1b", 0, 0, 0.5], ["Mg", "2e", 0, 0.5, 0.5], ["Mg", "2f", 0, 0.5, 0], ["Mg", "4j", 0.252, 0.252, 0], ["Mg", "4k", 0.2492, 0.2492, 0.5], ["Mg", "8s", 0.2503, 0, 0.2488], ["Mg", "8t", 0.2511, 0.5, 0.2452], ["Co", "1c", 0.5, 0.5, 0], ["Cr", "1d", 0.5, 0.5, 0.5], ["O", "2g", 0, 0, 0.2514], ["O", "2h", 0.5, 0.5, 0.2657], ["O", "4i", 0, 0.5, 0.2538], ["O", "4l", 0.2488, 0, 0], ["O", "4m", 0.2512, 0, 0.5], ["O", "4n", 0.2391, 0.5, 0], ["O", "4o", 0.2567, 0.5, 0.5], ["O", "8r", 0.2507, 0.2507, 0.2507]], "relaxed_in": "r²SCAN+U (U = 2.3 eV on Co and 1 eV on Cr)", "starting_structure": "a calculated one from the Materials Project"}, "values": {"mean_charges_e": {"Mg": 1.74, "Co": 0.72, "Cr": 1.79, "O": -1.71}, "charges_of_unlike_sites_e": {"O1": -1.74, "O2": -1.58, "O3": -1.74, "O4": -1.74, "O5": -1.74, "O6": -1.7, "O7": -1.63, "O8": -1.74}, "mean_basin_volumes_Å3": {"Mg": 4.5, "Co": 10.8, "Cr": 7.6, "O": 13.9}}, "ground_state": {"method": "r²SCAN+U", "program": "our DFT code", "energy_above_hull_meV_per_atom": 25, "magnetic_order": "ferromagnetic", "kind_of_order_is_decided_in_this_method": false}, "notes_on_the_results": {"notes": ["The remaining notes are on the crystal's structure and ground state.", "The lowest calculated mixture of competing phases rests on the fitted energy of Co, with which that metal's compounds are usually off by 0.1 eV for each of its atoms, and seldom by over 0.3. Alloys and other metal-rich compounds of Co are left out in r²SCAN+U, and one of them might lower the mixture.", "The magnetic order is undecided, since the lowest states are too close to rank with confidence."]}, "run_times": {"this_property": ["Our DFT code, r²SCAN+U single point with Bader charges (64 atoms, 96 k-points, spin-polarised): 56 s on 16 vCPUs (AMD EPYC)."]}}